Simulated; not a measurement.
{"title": "Co-reactant's ligand exchange, on α-cristobalite SiO₂(101) with 4.9 single silanols per nm²: first MnCp₂ binds at O–H and loses Cp as CpH; and in this step H₂S replaces the grafted group's Cp with SH, releasing CpH", "sort": "co-reactant's ligand exchange", "process": "Steps of this sort occur in a co-reactant's half-cycle of atomic layer deposition. These molecules and this surface are one of many combinations that were calculated for comparison, and need not be a working process.", "equation": "O–Mn(C₅H₅)* + H₂S → O–Mn(SH)* + CpH", "notation": "A star marks what is bound to the surface. The atoms before a grafted atom count the surface's hydrogens that its ligands have taken, and it may be bonded to more. Cp is cyclopentadienyl.", "surface": "α-cristobalite SiO₂(101) with 4.9 single silanols per nm², carrying the product of O–H* + MnCp₂ → O–Mn(C₅H₅)* + CpH. As first prepared, its Mn atom was bonded to one O and one OH of the face's own", "molecules": ["MnCp₂, bis(cyclopentadienyl)manganese", "H₂S, hydrogen sulfide", "CpH, cyclopentadiene"], "series": [{"series": "on α-cristobalite SiO₂(101) with 4.9 single silanols per nm²: first M(C₅H₅)₂ binds at O–H and loses Cp as CpH; and in this step H₂S replaces the grafted group's Cp with SH, releasing CpH", "what_changes": "the central atom M", "here": "Mn"}, {"series": "on α-cristobalite SiO₂(101) with 4.9 single silanols per nm²: first MnL₂ binds at O–H and loses L as HL; and in this step H₂S replaces the grafted group's L with SH, releasing HL", "what_changes": "the ligand L", "here": "Cp"}, {"series": "on α-cristobalite SiO₂(101) with 4.9 single silanols per nm²: first MnCp₂ binds at O–H and loses Cp as CpH; and in this step HY replaces the grafted group's Cp with Y, releasing CpH", "what_changes": "the molecule HY", "here": "H₂S"}], "method": {"slab": "The slab was cut from the bulk crystal, with two sheets of tetrahedra. Its lowest layers are held at the bulk's places, and their cut bonds are capped with H. Its top was annealed with the learned potential PET-MAD-S 1.6, and r²SCAN+rVV10 then chose among several forms. The cell has r²SCAN+rVV10's own lattice constants. For this record DFT relaxed all but the 40 held atoms of the slab's 122 (MnSi₃₂C₅H₂₀O₆₄), in a periodic cell of 12.86 by 12.86 Å at 99° (1.63 nm²) that is 25 Å high.", "dft": "Plane-wave PAW DFT in our DFT code, with a cutoff of 540 eV (around which the plane waves fade out), the Γ point alone, Gaussian smearing of 0.01 eV and a dipole correction. Each gas is one molecule in a box, at the same cutoff. Structures were converged on r²SCAN+rVV10's own forces, to 0.03 eV/Å unless a doubt says otherwise, by our optimiser, in which a learned potential only chooses the next point. Each energy is then a single point with a search for lower electronic states, magnetic ones included. The values in HSE06-D3(BJ), rev-vdW-DF2, RPBE and ωB97M-V are such single points on r²SCAN+rVV10's structures, and not those methods' own minima or saddles. RPBE has no dispersion term, so can put a state that dispersion binds, as it does a large adsorbed molecule, far too high.", "search": "Paths were searched with the potential PET-MAD (PET-MAD-S 1.6, learned from r²SCAN without spin), with D3(BJ) added. From 4 choices of reacting atoms it relaxed 194 poses with the bonds half made, tried to climb from 32 of them to saddles, and drove the bonds from 20 other starts, and found 33 paths, repeats included. The choices were of these sorts: at the grafted Mn, with the molecule's hydrogen going straight to the C₅H₅; at the grafted Mn, with the molecule's proton passed on by an OH bonded to one Mn and one Si. A second learned potential made 143 further searches for saddles and relaxed 200 poses of the adsorbed gas. The path that is given began as the second potential's proposal. 7 of the lowest paths were then tried in DFT. The record gives one that runs downhill from the gas if there is one, and otherwise the lowest, preferring those without side reactions. Each saddle has a negative curvature in DFT, and was followed down on both sides. A lower path, or another reaction altogether, may exist. Any barrier between the gas and the path's start wasn't searched for in DFT.", "zero_point_terms": "They are harmonic, from the vibrations of 14 atoms at and around the reacting bonds, with all the others held. Each is for r²SCAN+rVV10's own states, and needn't suit a method whose value is between others.", "warnings": "The optimiser's points go through the program's interface for dynamics, which can warn of a trajectory's energy whenever the search jumps to an unrelated structure. A real change of electronic state at a given structure shows against its single point, and is then listed as a doubt."}, "known_errors": ["This sort of step missed our check against measurements. Against 4 measured apparent activation energies, of silanes with silica's OH and of water with Al–CH₃, with zero-point terms added, r²SCAN+rVV10 was off by 0.27 eV on average (31% of their mean size), and too low in 2. On the same structures the error was 0.26 eV (30%) in HSE06-D3(BJ), 0.28 eV (33%) in rev-vdW-DF2, 0.48 eV (56%) in RPBE. Of 5 differences over 0.3 eV between those cases, r²SCAN+rVV10 had the right sign in 3, and was off by 0.45 eV (55%) on average. One reference was measured in supercritical CO₂, and one is our slope through two measured rates. No barrier of a metal precursor, or on a nitride, was checked. As a rough test of energies, one molecule's ligand exchanges in r²SCAN+rVV10 released this share of a whole cycle's measured heat, which includes the film's condensation: 72% for Al₂O₃.", "In 97 random steps of this kind, searched with one potential, a second search with twice the tries found a path more than 0.1 eV lower, or one with no barrier, in 16, where barriers averaged 0.9 eV. Three slower ones hadn't ended, and neither search can find a mechanism that wasn't among its routes.", "On our structures, mostly of non-metals, VASP's single points repeated 133 of r²SCAN+rVV10's barriers to 0.008 eV on average (1% of their mean size), and 159 reaction energies to 0.012 eV (1%). A finer k-mesh moved such values by under 0.01 eV on average (under 1%), and by 0.17 eV at most.", "Energies are electronic ones, extrapolated to no smearing, with no zero-point, thermal or entropy terms and no spin–orbit coupling. They hold for this slab and coverage, and the slab's size wasn't varied for this case."], "reacting_bonds": {"site_and_mechanism": "at the grafted Mn, with the molecule's hydrogen going straight to the C₅H₅", "bonds_to_form": ["H124–C114", "Mn112–S123"], "bonds_to_break": ["S123–H124"], "bonds_free_to_break_or_stay": ["Mn112–C113", "Mn112–C114", "Mn112–C115", "Mn112–C116", "Mn112–C117"]}, "outcome": "One saddle was found on the path. The path's largest rise is from the path's end to the products apart.", "values": [{"quantity": "barrier", "definition": "The energy of the saddle less that of the path's start.", "eV": {"r²SCAN+rVV10": 0.37, "HSE06-D3(BJ)": 0.37, "rev-vdW-DF2": 0.34, "RPBE": 0.12, "ωB97M-V": 0.68}, "agreement": "The slab's 4 methods with dispersion span 0.34 eV, or 92% of r²SCAN+rVV10's value.", "zero_point_term_to_add_eV": {"r²SCAN+rVV10": -0.09}}, {"quantity": "saddle's energy from the gas", "definition": "The energy of the saddle less that of the reactants apart. It's negative where the saddle lies below the gas's level.", "eV": {"r²SCAN+rVV10": -0.15, "HSE06-D3(BJ)": -0.14, "rev-vdW-DF2": -0.11, "RPBE": 0.19, "ωB97M-V": 0.15}, "agreement": "The slab's 4 methods with dispersion disagree on the sign, and span 0.30 eV, or 200% of r²SCAN+rVV10's value. RPBE, without dispersion, has the opposite sign to r²SCAN+rVV10.", "zero_point_term_to_add_eV": {"r²SCAN+rVV10": -0.02}}, {"quantity": "reverse barrier", "definition": "The energy of the saddle less that of the path's end.", "eV": {"r²SCAN+rVV10": 0.77, "HSE06-D3(BJ)": 0.79, "rev-vdW-DF2": 0.76, "RPBE": 0.71, "ωB97M-V": 1.02}, "agreement": "The slab's 4 methods with dispersion span 0.26 eV, or 34% of r²SCAN+rVV10's value.", "zero_point_term_to_add_eV": {"r²SCAN+rVV10": -0.15}}, {"quantity": "largest rise", "definition": "Each method's own largest rise from one state to a later one, between the reactants and the products, among the states that it calculated. In r²SCAN+rVV10 it's from the path's end to the products apart.", "eV": {"r²SCAN+rVV10": 0.82, "HSE06-D3(BJ)": 0.77, "rev-vdW-DF2": 0.73, "RPBE": 0.19, "ωB97M-V": 0.81}, "agreement": "The slab's 4 methods with dispersion span 0.09 eV, or 11% of r²SCAN+rVV10's value.", "zero_point_term_to_add_eV": {"r²SCAN+rVV10": -0.04}}, {"quantity": "adsorption energy", "definition": "The energy of the path's start less that of the reactants apart. It's negative where the gas binds, before it reacts. Only places near the reacting sites were searched.", "eV": {"r²SCAN+rVV10": -0.53, "HSE06-D3(BJ)": -0.51, "rev-vdW-DF2": -0.45, "RPBE": 0.06, "ωB97M-V": -0.53}, "agreement": "The slab's 4 methods with dispersion agree on the sign, and span 0.08 eV, or 15% of r²SCAN+rVV10's value. RPBE, without dispersion, has the opposite sign to r²SCAN+rVV10.", "zero_point_term_to_add_eV": {"r²SCAN+rVV10": 0.07}}, {"quantity": "reaction energy", "definition": "The energy of the products apart less that of the reactants apart. It's negative where the step releases energy. The surface after was relaxed from this path's end, and may not be in its lowest form.", "eV": {"r²SCAN+rVV10": -0.1, "HSE06-D3(BJ)": -0.16, "rev-vdW-DF2": -0.14, "RPBE": -0.34, "ωB97M-V": -0.06}, "agreement": "The slab's 4 methods with dispersion agree on the sign, and span 0.10 eV. RPBE, without dispersion, has the same sign as r²SCAN+rVV10.", "zero_point_term_to_add_eV": {"r²SCAN+rVV10": 0.09}}, {"quantity": "reaction energy before anything leaves", "definition": "The energy of the path's end less that of the reactants apart.", "eV": {"r²SCAN+rVV10": -0.92, "HSE06-D3(BJ)": -0.94, "rev-vdW-DF2": -0.87, "RPBE": -0.52, "ωB97M-V": -0.87}, "agreement": "The slab's 4 methods with dispersion agree on the sign, and span 0.07 eV, or 8% of r²SCAN+rVV10's value. RPBE, without dispersion, has the same sign as r²SCAN+rVV10.", "zero_point_term_to_add_eV": {"r²SCAN+rVV10": 0.13}}, {"quantity": "desorption energy of what leaves", "definition": "The energy of the products apart less that of the path's end. It includes the surface's relaxation afterwards, and no barrier to it was searched for.", "eV": {"r²SCAN+rVV10": 0.82, "HSE06-D3(BJ)": 0.77, "rev-vdW-DF2": 0.73, "RPBE": 0.19, "ωB97M-V": 0.81}, "agreement": "The slab's 4 methods with dispersion agree on the sign, and span 0.09 eV, or 11% of r²SCAN+rVV10's value. RPBE, without dispersion, has the same sign as r²SCAN+rVV10.", "zero_point_term_to_add_eV": {"r²SCAN+rVV10": -0.04}}], "rate_constants": {"about": "log₁₀ of rates in s⁻¹ over one saddle at one site, by harmonic transition-state theory. Each takes its method's energies, and r²SCAN+rVV10's quantum vibrations of the atoms that the zero-point terms cover, with those under 50 cm⁻¹ raised to that. The spread is that of the methods with dispersion. It isn't the whole error, since tunnelling, other paths, anharmonic motion and the other atoms' entropy are left out. None is given where a barrier is too low for the theory, or from a molecule that the method binds by under 3kT. They haven't been checked against measurements, and aren't rates of growth or etching.", "tables": [{"of": "From the gas over the saddle. It's for a free site and an ideal gas at 1 Torr, and holds while adsorbed molecules mostly desorb again. None is given where they would mostly fill the site.", "rates": [{"celsius": 100, "log10_per_second": {"r²SCAN+rVV10": 4.3, "HSE06-D3(BJ)": 4.1, "rev-vdW-DF2": 3.7, "RPBE": -0.3, "ωB97M-V": 0.1}, "spread_in_decades": 4.2}, {"celsius": 200, "log10_per_second": {"r²SCAN+rVV10": 3.8, "HSE06-D3(BJ)": 3.7, "rev-vdW-DF2": 3.3, "RPBE": 0.2, "ωB97M-V": 0.5}, "spread_in_decades": 3.3}, {"celsius": 300, "log10_per_second": {"r²SCAN+rVV10": 3.5, "HSE06-D3(BJ)": 3.4, "rev-vdW-DF2": 3.1, "RPBE": 0.5, "ωB97M-V": 0.8}, "spread_in_decades": 2.7}, {"celsius": 400, "log10_per_second": {"r²SCAN+rVV10": 3.3, "HSE06-D3(BJ)": 3.3, "rev-vdW-DF2": 3.0, "RPBE": 0.8, "ωB97M-V": 1.0}, "spread_in_decades": 2.3}]}, {"of": "From the path's start over the saddle. The molecule can desorb instead, so this doesn't rank gases by how readily they react. Another stretch of the step rises by more than this barrier, so the whole step can be slower.", "rates": [{"celsius": 100, "log10_per_second": {"r²SCAN+rVV10": 8.2, "HSE06-D3(BJ)": 8.2, "rev-vdW-DF2": 8.7, "RPBE": null, "ωB97M-V": 4.0}, "spread_in_decades": 4.7}, {"celsius": 200, "log10_per_second": {"r²SCAN+rVV10": 9.0, "HSE06-D3(BJ)": 9.0, "rev-vdW-DF2": 9.4, "RPBE": null, "ωB97M-V": 5.7}, "spread_in_decades": 3.7}, {"celsius": 300, "log10_per_second": {"r²SCAN+rVV10": 9.5, "HSE06-D3(BJ)": 9.5, "rev-vdW-DF2": 9.8, "RPBE": null, "ωB97M-V": 6.8}, "spread_in_decades": 3.0}, {"celsius": 400, "log10_per_second": {"r²SCAN+rVV10": 9.9, "HSE06-D3(BJ)": 9.9, "rev-vdW-DF2": 10.2, "RPBE": null, "ωB97M-V": 7.6}, "spread_in_decades": 2.6}]}, {"of": "Backwards from the path's end over the saddle. The molecule can desorb instead, so this doesn't rank gases by how readily they react.", "rates": [{"celsius": 100, "log10_per_second": {"r²SCAN+rVV10": 4.0, "HSE06-D3(BJ)": 3.6, "rev-vdW-DF2": 4.1, "RPBE": 4.8, "ωB97M-V": 0.5}, "spread_in_decades": 3.6}, {"celsius": 200, "log10_per_second": {"r²SCAN+rVV10": 5.7, "HSE06-D3(BJ)": 5.5, "rev-vdW-DF2": 5.9, "RPBE": 6.4, "ωB97M-V": 3.1}, "spread_in_decades": 2.8}, {"celsius": 300, "log10_per_second": {"r²SCAN+rVV10": 6.9, "HSE06-D3(BJ)": 6.7, "rev-vdW-DF2": 7.0, "RPBE": 7.5, "ωB97M-V": 4.7}, "spread_in_decades": 2.3}, {"celsius": 400, "log10_per_second": {"r²SCAN+rVV10": 7.8, "HSE06-D3(BJ)": 7.6, "rev-vdW-DF2": 7.9, "RPBE": null, "ωB97M-V": 5.9}, "spread_in_decades": 2.0}]}]}, "notes": ["The path was built on another form of the surface, to which the potential relaxed it. In DFT that lies 0.06 eV above the prepared one, whose place it takes as the reference.", "The search met a form of the surface 0.06 eV below the one that it began from, and energies count from the lower. A state that doesn't share that form may be too high by about as much.", "A separate search over sites and conformers found no product of this equation alone that lies more than 0.05 eV below this path's."], "states": {"about": "All of these are r²SCAN+rVV10's, unless a key names another method. An atom's number is its place in the cell, and a bonded neighbour is any atom within about 1.3 times the sum of the covalent radii, which at a saddle can be a mere contact. Energies count from the surface before the step, with any arriving gas far away. An imaginary wavenumber is from DFT's curvature along a direction that the optimiser's model gave, so its size is a lower limit. Stiff vibrations are the harmonic ones above 1300 cm⁻¹, of the atoms around the reacting bonds alone. Atoms' moments are Hirshfeld's. A slab's gap and edges are those of the whole thin slab at its k-points, surface states and underside included, so they aren't the material's own. Where a molecule has no bound empty level, its LUMO is a state of its box. The dipole is the whole cell's, and is positive where its positive end is on top.", "in_order": [{"state": "the surface before the step", "is": "a minimum", "lengths_Å": {"Mn112–C113": 2.32, "Mn112–C114": 2.32, "Mn112–C115": 2.37, "Mn112–C116": 2.4, "Mn112–C117": 2.36}, "bonded_neighbours_Å": {"Mn112": "O98 1.93, O104 2.32, C114 2.32, C113 2.32, C117 2.36, C115 2.37, C116 2.40", "C113": "H118 1.08, C114 1.42, C117 1.42, Mn112 2.32", "C114": "H119 1.08, C113 1.42, C115 1.42, Mn112 2.32", "C115": "H120 1.08, C116 1.42, C114 1.42, Mn112 2.37", "C116": "H121 1.08, C115 1.42, C117 1.42, Mn112 2.40", "C117": "H122 1.08, C116 1.42, C113 1.42, Mn112 2.36"}, "bader_charges_e": {"Mn112": 1.38, "C113": -0.17, "C114": -0.18, "C115": -0.15, "C116": -0.13, "C117": -0.15}, "moments_muB": {"cell": 5.0, "Mn112": 4.52}, "gap_eV": {"r²SCAN+rVV10": 2.45, "HSE06-D3(BJ)": 3.84}, "band_edges_from_the_vacuum_eV": {"r²SCAN+rVV10": {"highest_filled": -4.72, "lowest_empty": -2.27}, "HSE06-D3(BJ)": {"highest_filled": -5.48, "lowest_empty": -1.64}}, "dipole_e_Å": 0.0}, {"state": "the arriving gas", "is": "a molecule of H₂S", "lengths_Å": {"S123–H124": 1.34}, "stiff_vibrations_per_cm": [2703, 2716], "bonded_neighbours_Å": {"S123": "H125 1.34, H124 1.34", "H124": "S123 1.34"}, "bader_charges_e": {"S123": 0.05, "H124": -0.03}, "homo_lumo_gap_eV": {"r²SCAN+rVV10": 6.17, "HSE06-D3(BJ)": 6.44}}, {"state": "the path's start", "is": "a minimum", "energy_eV": -0.53, "lengths_Å": {"H124–C114": 3.41, "Mn112–S123": 2.7, "S123–H124": 1.34, "Mn112–C113": 2.37, "Mn112–C114": 2.37, "Mn112–C115": 2.4, "Mn112–C116": 2.44, "Mn112–C117": 2.42}, "bonded_neighbours_Å": {"Mn112": "O98 1.98, C114 2.37, C113 2.37, C115 2.40, C117 2.42, C116 2.44, S123 2.70", "C113": "H118 1.08, C114 1.42, C117 1.42, Mn112 2.37", "C114": "H119 1.08, C113 1.42, C115 1.42, Mn112 2.37", "C115": "H120 1.08, C116 1.41, C114 1.42, Mn112 2.40", "C116": "H121 1.08, C117 1.41, C115 1.41, Mn112 2.44", "C117": "H122 1.08, C116 1.41, C113 1.42, Mn112 2.42", "S123": "H124 1.34, H125 1.34, Mn112 2.70", "H124": "S123 1.34"}, "bader_charges_e": {"Mn112": 1.38, "C113": -0.16, "C114": -0.17, "C115": -0.15, "C116": -0.12, "C117": -0.14, "S123": 0.03, "H124": 0.0, "sum over the atoms from the gas": 0.06}, "moments_muB": {"cell": 5.0, "Mn112": 4.48}, "gap_eV": {"r²SCAN+rVV10": 2.52, "HSE06-D3(BJ)": 3.67}, "dipole_e_Å": -0.02}, {"state": "the saddle", "is": "a saddle", "energy_eV": -0.15, "lengths_Å": {"H124–C114": 1.59, "Mn112–S123": 2.5, "S123–H124": 1.54, "Mn112–C113": 2.88, "Mn112–C114": 3.25, "Mn112–C115": 3.02, "Mn112–C116": 2.39, "Mn112–C117": 2.29}, "angles_deg": {"S123–H124–C114": 169, "Mn112–C114–H124": 51, "H124–S123–Mn112": 75, "C113–Mn112–S123": 81, "C114–Mn112–S123": 64, "C115–Mn112–S123": 74, "C116–Mn112–S123": 101, "C117–Mn112–S123": 108}, "imaginary_wavenumber_per_cm": 419, "bonded_neighbours_Å": {"Mn112": "O98 1.90, O104 2.25, C117 2.29, C116 2.39, S123 2.50", "C113": "H118 1.08, C117 1.40, C114 1.42", "C114": "H119 1.08, C113 1.42, C115 1.43", "C115": "H120 1.08, C116 1.39, C114 1.43", "C116": "H121 1.08, C115 1.39, C117 1.44, Mn112 2.39", "C117": "H122 1.08, C113 1.40, C116 1.44, Mn112 2.29", "S123": "H125 1.34, H124 1.54, Mn112 2.50", "H124": "S123 1.54"}, "bader_charges_e": {"Mn112": 1.4, "C113": -0.07, "C114": -0.14, "C115": -0.06, "C116": -0.17, "C117": -0.23, "S123": -0.35, "H124": 0.23}, "moments_muB": {"cell": 5.0, "Mn112": 4.51, "O98": 0.12}, "gap_eV": {"r²SCAN+rVV10": 3.12, "HSE06-D3(BJ)": 4.4}, "dipole_e_Å": 0.09}, {"state": "the path's end", "is": "a minimum", "energy_eV": -0.92, "lengths_Å": {"H124–C114": 1.1, "Mn112–S123": 2.34, "S123–H124": 2.99, "Mn112–C113": 2.69, "Mn112–C114": 3.19, "Mn112–C115": 3.12, "Mn112–C116": 2.7, "Mn112–C117": 2.4}, "bonded_neighbours_Å": {"Mn112": "O98 1.91, O104 2.26, S123 2.34, C117 2.40", "C113": "H118 1.08, C117 1.36, C114 1.50", "C114": "H124 1.10, H119 1.10, C115 1.49, C113 1.50", "C115": "H120 1.08, C116 1.35, C114 1.49", "C116": "H121 1.08, C115 1.35, C117 1.47", "C117": "H122 1.08, C113 1.36, C116 1.47, Mn112 2.40", "S123": "H125 1.34, Mn112 2.34", "H124": "C114 1.10"}, "bader_charges_e": {"Mn112": 1.39, "C113": -0.09, "C114": 0.0, "C115": -0.04, "C116": -0.07, "C117": -0.14, "S123": -0.57, "H124": 0.07}, "moments_muB": {"cell": 5.0, "Mn112": 4.49, "O98": 0.12}, "gap_eV": {"r²SCAN+rVV10": 2.57, "HSE06-D3(BJ)": 3.76}, "dipole_e_Å": 0.38}, {"state": "the surface after the step", "is": "a minimum", "lengths_Å": {"Mn112–S123": 2.31}, "stiff_vibrations_per_cm": [2665], "bonded_neighbours_Å": {"Mn112": "O98 1.88, O104 2.25, S123 2.31", "S123": "H125 1.35, Mn112 2.31"}, "bader_charges_e": {"Mn112": 1.38, "S123": -0.55}, "moments_muB": {"cell": 5.0, "Mn112": 4.63, "O98": 0.11}, "gap_eV": {"r²SCAN+rVV10": 3.55, "HSE06-D3(BJ)": 4.82}, "band_edges_from_the_vacuum_eV": {"r²SCAN+rVV10": {"highest_filled": -6.2, "lowest_empty": -2.65}, "HSE06-D3(BJ)": {"highest_filled": -6.88, "lowest_empty": -2.06}}, "dipole_e_Å": -0.27}, {"state": "the leaving gas", "is": "a molecule of C₅H₆", "lengths_Å": {"H124–C114": 1.1}, "bonded_neighbours_Å": {"C113": "H118 1.08, C117 1.35, C114 1.50", "C114": "H119 1.10, H124 1.10, C115 1.50, C113 1.50", "C115": "H120 1.08, C116 1.35, C114 1.50", "C116": "H121 1.08, C115 1.35, C117 1.46", "C117": "H122 1.08, C113 1.35, C116 1.46", "H124": "C114 1.10"}, "bader_charges_e": {"C113": -0.05, "C114": 0.02, "C115": -0.05, "C116": -0.04, "C117": -0.04, "H124": 0.03}, "homo_lumo_gap_eV": {"r²SCAN+rVV10": 4.15, "HSE06-D3(BJ)": 5.0}}]}, "structures": {"about": "Positions in Å of the reacting groups and the atoms that hold them, with the vacuum along +z. The slab is periodic in its plane, so two bonded atoms may be printed a cell apart. The minima and saddles are r²SCAN+rVV10's.", "the path's start": "O98 1.37 11.62 13.73; O104 4.69 11.47 14.11; Mn112 2.62 11.32 15.23; C113 3.70 9.72 16.61; C114 3.06 10.65 17.46; C115 1.65 10.51 17.27; C116 1.44 9.49 16.32; C117 2.70 9.00 15.90; H118 4.77 9.55 16.54; H119 3.54 11.32 18.16; H120 0.89 11.08 17.79; H121 0.48 9.16 15.95; H122 2.87 8.22 15.18; S123 3.23 13.84 16.02; H124 4.50 13.50 16.29; H125 3.56 14.46 14.88", "the saddle": "O98 1.41 11.29 13.86; O104 4.75 11.56 14.14; Mn112 2.76 11.41 15.19; C113 4.38 10.43 17.37; C114 3.60 11.15 18.32; C115 2.24 10.79 18.11; C116 2.17 9.96 16.99; C117 3.51 9.72 16.53; H118 5.46 10.46 17.29; H119 3.99 11.65 19.19; H120 1.39 11.17 18.67; H121 1.27 9.48 16.60; H122 3.80 8.99 15.78; S123 3.10 13.57 16.42; H124 3.43 12.46 17.44; H125 4.36 13.74 16.00", "the path's end": "O98 1.39 11.26 13.86; O104 4.74 11.47 14.11; Mn112 2.74 11.65 15.14; C113 3.82 9.88 16.84; C114 3.21 10.47 18.07; C115 1.74 10.37 17.81; C116 1.54 9.75 16.62; C117 2.84 9.42 16.02; H118 4.89 9.75 16.70; H119 3.49 9.88 18.95; H120 0.98 10.74 18.47; H121 0.59 9.53 16.16; H122 2.98 8.86 15.11; S123 2.93 13.67 16.32; H124 3.54 11.50 18.27; H125 4.09 14.02 15.75"}, "run_times": ["search for the lowest product with the learned potential PET-MAD and D3(BJ), 2 runs (125 to 133 atoms): 453 to 620 s each on 16 vCPUs (AMD EPYC).", "first guesses at the step's saddles with the learned potential PET-MAD and D3(BJ), 2 runs (125 to 133 atoms): 484 to 651 s each on 16 vCPUs (AMD EPYC).", "relaxations with a learned potential, and not DFT, 3 runs (114 to 125 atoms): 19 to 41 s each on one shared H100.", "checks of the proposed structures with the learned potential PET-MAD and D3(BJ), 3 runs (125 to 133 atoms): 88 to 216 s each on 8 vCPUs (AMD EPYC, Intel Xeon).", "r²SCAN+rVV10 relaxation in our DFT code, with the learned potential PET-MAD choosing the steps, 21 runs (112 to 125 atoms): 32 to 1,616 s each on 16 vCPUs (AMD EPYC, Intel Xeon).", "r²SCAN+rVV10 single point in our DFT code, with a search for lower electronic states, 24 runs (112 to 125 atoms): 43 to 966 s each on 16 vCPUs (AMD EPYC, AMD EPYC 9755, Intel Xeon, Intel Xeon 6975P-C).", "r²SCAN+rVV10 relaxation of a molecule in our DFT code, with the learned potential PET-MAD choosing the steps (21 atoms): 419 s on 16 vCPUs (AMD EPYC).", "r²SCAN+rVV10 single point of a molecule in our DFT code, with a search for lower electronic states (21 atoms): 56 s on 16 vCPUs (AMD EPYC).", "search for the step's paths with the learned potential PET-MAD and D3(BJ) (125 atoms): 8,362 s on 16 vCPUs (Intel Xeon).", "searches for saddles and their ends with a learned potential, and not DFT, 3 runs (125 atoms): 21 to 218 s each on one shared H100.", "turning groups about their bonds, with no energies: 4 s on 4 vCPUs (Intel Xeon).", "r²SCAN+rVV10 relaxation of a molecule in our DFT code, with the learned potential PET-MAD choosing the steps, 3 runs (3 to 11 atoms): 14 to 35 s each on 8 vCPUs (AMD EPYC, Intel Xeon).", "r²SCAN+rVV10 single point of a molecule in our DFT code, with a search for lower electronic states, 3 runs (3 to 11 atoms): 20 to 64 s each on 8 vCPUs (AMD EPYC, Intel Xeon).", "r²SCAN+rVV10 search for saddles and their ends in our DFT code, with the learned potential PET-MAD choosing the steps (125 atoms): 23,633 s on 16 vCPUs (Intel Xeon).", "rev-vdW-DF2 single point of a molecule in our DFT code, with a search for lower electronic states, 2 runs (3 to 11 atoms): 12 to 17 s each on 8 vCPUs (AMD EPYC).", "RPBE single point of a molecule in our DFT code, with a search for lower electronic states, 2 runs (3 to 11 atoms): 6 to 15 s each on 8 vCPUs (AMD EPYC).", "HSE06-D3(BJ) single point of a molecule in our DFT code, with a search for lower electronic states, 2 runs (3 to 11 atoms): 11 to 27 s each on 8 vCPUs (AMD EPYC).", "ωB97M-V single point of a molecule in our DFT code, with a search for lower electronic states, 2 runs (3 to 11 atoms): 30 to 62 s each on 8 vCPUs (AMD EPYC).", "rev-vdW-DF2 single point in our DFT code, with a search for lower electronic states (122 atoms): 121 s on 16 vCPUs (AMD EPYC).", "RPBE single point in our DFT code, with a search for lower electronic states (122 atoms): 61 s on 16 vCPUs (AMD EPYC).", "HSE06-D3(BJ) single point in our DFT code, with a search for lower electronic states (122 atoms): 17 s on one H100.", "ωB97M-V single point in our DFT code, with a search for lower electronic states (122 atoms): 42 s on one H100.", "rev-vdW-DF2 single points on 4 structures in our DFT code, with a search for lower electronic states (125 atoms): 324 s on 16 vCPUs (AMD EPYC).", "RPBE single points on 4 structures in our DFT code, with a search for lower electronic states (125 atoms): 270 s on 16 vCPUs (AMD EPYC).", "HSE06-D3(BJ) single points on 4 structures in our DFT code, with a search for lower electronic states (125 atoms): 65 s on one H100.", "ωB97M-V single points on 4 structures in our DFT code, with a search for lower electronic states (125 atoms): 171 s on one H100.", "r²SCAN+rVV10 force constants by finite differences in our DFT code, 5 runs (114 to 125 atoms): 358 to 3,020 s each on 16 vCPUs (AMD EPYC, Intel Xeon).", "r²SCAN+rVV10 force constants by finite differences in our DFT code, 2 runs (3 to 11 atoms): 31 to 189 s each on 8 vCPUs (AMD EPYC)."]}